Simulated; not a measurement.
{"formula": "TiIBr2", "space_group": "Amm2", "property": "magnetic ground state among collinear orders", "method": {"name": "r²SCAN+U+rVV10 (U = 1.4 eV on Ti)", "program": "dft", "known_error": "On oxides and halides with a U in our tests, it told rightly whether a magnet has a net moment or is an antiferromagnet in 158 of 184, missed measured ordered moments by 0.3 μB on average, and gave an order to 10 of 11 that really have none. Its competing phases and elements may have used any of our builds. Put on one zero, their energies agreed within 0.13 meV per atom in nine of ten, but about one magnetic run in fifty ended in another state."}, "notes": ["The moments are spins alone, and a site's is that within a sphere whose radius is about 0.4 of its atom's shortest bond.", "The values with spin–orbit coupling rest on a further run, with no atom moved and the spins started along c. All the others leave it out.", "In our tests on five chlorides and bromides, the gap in r²SCAN with a U was up to 1.5 eV too narrow.", "A U can give moments to a compound with one d electron that really has none, as it does the metal SrVO₃, and VO₂, whose ions really pair."], "caution": "Some of these results are doubtful; see the notes after them.", "values": {"magnetic_order": "antiferromagnetic", "kind_of_order_is_decided_in_this_method": true, "net_moment_μB_per_formula_unit": 0.0, "site_moments_μB": {"Ti": [0.82, -0.82]}, "with_spin_orbit": {"sizes_of_spin_moments_μB": {"Ti": 0.82}}, "without_it_on_the_same_k_points": {"sizes_of_spin_moments_μB": {"Ti": 0.82}}, "list_of_orders": [{"order": "the ground state's order (spins opposed in all of the Ti–Ti pairs at 3.10 Å, all at 3.22 Å, none at 6.74 Å and all at 6.92 Å)", "energy_meV_per_magnetic_atom": -98}, {"order": "spins opposed in all of the Ti–Ti pairs at 3.10 Å, all at 3.22 Å, all at 6.74 Å and half at 6.92 Å", "energy_meV_per_magnetic_atom": -98}, {"order": "spins opposed in all of the Ti–Ti pairs at 3.10 Å, all at 3.22 Å, none at 6.74 Å and none at 6.92 Å", "energy_meV_per_magnetic_atom": -98}, {"order": "spins opposed in all of the Ti–Ti pairs at 3.10 Å, none at 3.22 Å, none at 6.74 Å and none at 6.92 Å", "energy_meV_per_magnetic_atom": -36}, {"order": "parallel spins", "energy_meV_per_magnetic_atom": 0}]}, "structure": {"cell": {"a": 6.319, "b": 12.091, "c": 6.739}, "sites": [["Ti", "4c", 0.2545, 0, 0], ["I", "4d", 0, 0.1627, 0.1741], ["Br", "2a", 0, 0, 0.6981], ["Br", "2b", 0.5, 0, 0.3067], ["Br", "4e", 0.5, 0.1478, 0.8402]], "relaxed_in": "r²SCAN+U+rVV10 (U = 1.4 eV on Ti)", "starting_structure": "a calculated one from the Open Quantum Materials Database"}, "ground_state": {"method": "r²SCAN+U+rVV10", "program": "dft", "energy_above_hull_meV_per_atom": 25}, "notes_on_the_results": {"notes": ["By their coarse meshes of k-points, the list's energies can be several meV off.", "Spins are opposed in all of the Ti–Ti pairs at 3.10 Å and in all at 3.22 Å. The spins form alternating (110) layers, 2.8 Å apart.", "This is the lowest state found from 24 collinear starts. The list's distances and energies, per Ti, are from rougher runs with fewer k-points, on one structure close to the final one. With the two compared states relaxed and with the full k-points, this state lies 62 meV per Ti below parallel spins. The list leaves out further states, from −36 up.", "Parallel spins gain 218 meV per Ti over the state without moments, to which they first led, when they are relaxed from the opposed order's symmetrised structure, with the net moment held at 2 μB in the primitive cell. That shifts atoms by up to 0.14 Å, and the gain includes any tilts or other moves that come with it. The comparison of the orders is with that state.", "The electrons with a U may settle in several states, and this is the lowest that a search found in this cell. A run that starts from free atoms' orbitals, with high parallel spins, ends instead in another insulating state. That lies 3 meV per atom above the lowest state that a search of the orbitals finds, with both on a starting guess that a learned potential had relaxed and DFT hadn't."]}}